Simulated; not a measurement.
{"material": "amorphous Lu₀.₈Si₀.₂O₁.₆ on GaN", "family": "amorphous insulators on GaN and silicon carbide", "design": {"channel": "GaN", "host": "Lu", "guest": "Si", "share": 0.2, "nitrogen": 0}, "what": "one periodic stack of partly crystallised Lu₀.₈Si₀.₂O₁.₆ and GaN(0001), with two interfaces", "formula": "Ga120Lu32H18N120O73Si8", "method": "Quenched from the melt with the learned potential PET-MAD, and partly relaxed in r²SCAN with the channel's inner planes held. The barriers use this stack's line-up, HSE06 edges for the channel, and dielectric-dependent PBE0 edges for the vibrating glass. The channel is two mirrored halves, whose backs are capped with hydrogen and face each other across a gap.", "check_against_measurements": {"summary": "Barriers for holes were compared with 18 photoemission values from three groups, mostly of simple oxides on GaN. A change of insulator within one group's values was 0.63 eV off, against 1.03 eV for predicting no change, but among the metal oxides alone it was hardly better than predicting no change. Barriers for electrons failed the same check (1.6 eV off, no better than no change), and oxynitrides, the interface's own dipole and the other properties are unchecked.", "properties": {"barrier for holes": {"bar": "missed, with an error in a change of 0.63 eV, where 0.5 was allowed and predicting no change gives 1.03", "least_change_taken_as_resolved": "0.65 eV"}}, "failed": {"barrier for electrons": "an error in a change of 1.63 eV, against a bar of 0.50 and 1.60 for predicting no change"}}, "known_limit": "Against 12 measured cases on GaN and SiC, ten of this method's conduction edges were within about 0.8 eV, as often high as low. MgO's was about 3 eV too low, and that of an oxide of Al and Ti 1.5 eV too high. So a change in the barrier for electrons between insulators was no better than predicting none.", "caveats": ["By our own rule, a cell is partly crystallised if its cations' strongest Bragg peak is over half a perfect crystal's. Glassy ones have 0.15 to 0.4 of it, and some lie between.", "The hybrid's gaps of these glasses can miss those of real films by about 2 eV either way. Silica's is 9.9 eV against a measured 8.9 (Afanas'ev and Stesmans, 2000), and MgO's barriers on GaN are 2.3 eV for holes and 0.1 for electrons, against a measured 1.2 and 2.8 (Supardan and colleagues, 2019)."], "quench_ps": 13.8, "partly_crystallised": true, "strongest_bragg_peak_of_the_cations": 0.607, "barriers_ev": {"electrons": 2.213, "holes": 0.725}, "r2scan_gap_at_one_k_point_ev": 2.131, "largest_force_left_ev_angstrom": 0.098, "structure_from_learned_potential": {"lattice_angstrom": [[9.567, 5.524, 0.0], [-9.567, 5.524, 0.0], [0.0, 0.0, 44.799]], "sites_fractional": [["Ga", 0.0026, 0.5015, 0.627], ["Ga", 0.1661, 0.8341, 0.6256], ["Ga", 0.9986, 0.0009, 0.6276], ["Ga", 0.1698, 0.3352, 0.6302], ["Ga", 0.3323, 0.6715, 0.6245], ["Ga", 0.3329, 0.1698, 0.6273], ["Ga", 0.5013, 0.5025, 0.6175], ["Ga", 0.6634, 0.835, 0.6269], ["Ga", 0.5004, 0.9982, 0.625], ["Ga", 0.6736, 0.336, 0.6264], ["Ga", 0.8341, 0.6693, 0.6268], ["Ga", 0.8372, 0.1691, 0.6285], ["N", 0.1642, 0.6676, 0.6109], ["N", 0.3339, 0.0042, 0.6122], ["N", 0.1671, 0.1698, 0.6134], ["N", 0.332, 0.5, 0.6123], ["N", 0.5005, 0.8334, 0.6104], ["N", 0.5024, 0.3342, 0.6124], ["N", 0.668, 0.6702, 0.6115], ["N", 0.8321, 0.0002, 0.6131], ["N", 0.6702, 0.1673, 0.6122], ["N", 0.8362, 0.5034, 0.6122], ["N", 0.9985, 0.8361, 0.6118], ["N", 0.0054, 0.3357, 0.6132], ["Ga", 0.1654, 0.6666, 0.5679], ["Ga", 0.3332, 0.0003, 0.5685], ["Ga", 0.1664, 0.1672, 0.5692], ["Ga", 0.3303, 0.4992, 0.5676], ["Ga", 0.5005, 0.8336, 0.5677], ["Ga", 0.5002, 0.3309, 0.5676], ["Ga", 0.6694, 0.6696, 0.5673], ["Ga", 0.8336, 0.0007, 0.5691], ["Ga", 0.6679, 0.1664, 0.5686], ["Ga", 0.8343, 0.5007, 0.5686], ["Ga", 0.0, 0.8343, 0.5685], ["Ga", 0.0007, 0.3335, 0.5693], ["N", 0.0, 0.5, 0.554], ["N", 0.1667, 0.8333, 0.554], ["N", 0.0, 0.0, 0.554], ["N", 0.1667, 0.3333, 0.554], ["N", 0.3333, 0.6667, 0.554], ["N", 0.3333, 0.1667, 0.554], ["N", 0.5, 0.5, 0.554], ["N", 0.6667, 0.8333, 0.554], ["N", 0.5, 0.0, 0.554], ["N", 0.6667, 0.3333, 0.554], ["N", 0.8333, 0.6667, 0.554], ["N", 0.8333, 0.1667, 0.554], ["Ga", 0.0, 0.5, 0.5103], ["Ga", 0.1667, 0.8333, 0.5103], ["Ga", 0.0, 0.0, 0.5103], ["Ga", 0.1667, 0.3333, 0.5103], ["Ga", 0.3333, 0.6667, 0.5103], ["Ga", 0.3333, 0.1667, 0.5103], ["Ga", 0.5, 0.5, 0.5103], ["Ga", 0.6667, 0.8333, 0.5103], ["Ga", 0.5, 0.0, 0.5103], ["Ga", 0.6667, 0.3333, 0.5103], ["Ga", 0.8333, 0.6667, 0.5103], ["Ga", 0.8333, 0.1667, 0.5103], ["N", 0.1667, 0.6667, 0.4961], ["N", 0.3333, 1.0, 0.4961], ["N", 0.1667, 0.1667, 0.4961], ["N", 0.3333, 0.5, 0.4961], ["N", 0.5, 0.8333, 0.4961], ["N", 0.5, 0.3333, 0.4961], ["N", 0.6667, 0.6667, 0.4961], ["N", 0.8333, 1.0, 0.4961], ["N", 0.6667, 0.1667, 0.4961], ["N", 0.8333, 0.5, 0.4961], ["N", 0.0, 0.8333, 0.4961], ["N", 1.0, 0.3333, 0.4961], ["Ga", 0.1667, 0.6667, 0.4524], ["Ga", 0.3333, 1.0, 0.4524], ["Ga", 0.1667, 0.1667, 0.4524], ["Ga", 0.3333, 0.5, 0.4524], ["Ga", 0.5, 0.8333, 0.4524], ["Ga", 0.5, 0.3333, 0.4524], ["Ga", 0.6667, 0.6667, 0.4524], ["Ga", 0.8333, 1.0, 0.4524], ["Ga", 0.6667, 0.1667, 0.4524], ["Ga", 0.8333, 0.5, 0.4524], ["Ga", 0.0, 0.8333, 0.4524], ["Ga", 1.0, 0.3333, 0.4524], ["N", 0.0, 0.5, 0.4381], ["N", 0.1667, 0.8333, 0.4381], ["N", 0.0, 0.0, 0.4381], ["N", 0.1667, 0.3333, 0.4381], ["N", 0.3333, 0.6667, 0.4381], ["N", 0.3333, 0.1667, 0.4381], ["N", 0.5, 0.5, 0.4381], ["N", 0.6667, 0.8333, 0.4381], ["N", 0.5, 0.0, 0.4381], ["N", 0.6667, 0.3333, 0.4381], ["N", 0.8333, 0.6667, 0.4381], ["N", 0.8333, 0.1667, 0.4381], ["Ga", 0.0, 0.5, 0.3944], ["Ga", 0.1667, 0.8333, 0.3944], ["Ga", 0.0, 0.0, 0.3944], ["Ga", 0.1667, 0.3333, 0.3944], ["Ga", 0.3333, 0.6667, 0.3944], ["Ga", 0.3333, 0.1667, 0.3944], ["Ga", 0.5, 0.5, 0.3944], ["Ga", 0.6667, 0.8333, 0.3944], ["Ga", 0.5, 0.0, 0.3944], ["Ga", 0.6667, 0.3333, 0.3944], ["Ga", 0.8333, 0.6667, 0.3944], ["Ga", 0.8333, 0.1667, 0.3944], ["N", 0.1667, 0.6667, 0.3801], ["N", 0.3333, 1.0, 0.3801], ["N", 0.1667, 0.1667, 0.3801], ["N", 0.3333, 0.5, 0.3801], ["N", 0.5, 0.8333, 0.3801], ["N", 0.5, 0.3333, 0.3801], ["N", 0.6667, 0.6667, 0.3801], ["N", 0.8333, 1.0, 0.3801], ["N", 0.6667, 0.1667, 0.3801], ["N", 0.8333, 0.5, 0.3801], ["N", 0.0, 0.8333, 0.3801], ["N", 1.0, 0.3333, 0.3801], ["H", 0.3333, 1.0, 0.3573], ["H", 0.1667, 0.1667, 0.3573], ["H", 0.3333, 0.5, 0.3573], ["H", 0.5, 0.8333, 0.3573], ["H", 0.6667, 0.6667, 0.3573], ["H", 0.6667, 0.1667, 0.3573], ["H", 0.8333, 0.5, 0.3573], ["H", 0.0, 0.8333, 0.3573], ["H", 1.0, 0.3333, 0.3573], ["Ga", 0.9947, 0.4986, 0.0049], ["Ga", 0.1614, 0.8319, 0.0002], ["Ga", 0.9979, 0.9996, 0.0042], ["Ga", 0.1644, 0.3323, 0.0014], ["Ga", 0.3209, 0.663, 0.9981], ["Ga", 0.3308, 0.1675, 0.998], ["Ga", 0.4944, 0.4969, 0.998], ["Ga", 0.6608, 0.8307, 0.0076], ["Ga", 0.5022, 0.9999, 0.9975], ["Ga", 0.66, 0.3301, 0.9979], ["Ga", 0.8304, 0.6685, 0.9984], ["Ga", 0.8312, 0.1707, 0.0008], ["N", 0.1613, 0.6681, 0.0156], ["N", 0.3328, 0.9991, 0.0117], ["N", 0.1657, 0.1672, 0.015], ["N", 0.3292, 0.5014, 0.0134], ["N", 0.4923, 0.8288, 0.014], ["N", 0.4955, 0.331, 0.0141], ["N", 0.6639, 0.665, 0.014], ["N", 0.8285, 0.0011, 0.0142], ["N", 0.6642, 0.166, 0.0142], ["N", 0.8251, 0.4999, 0.0135], ["N", 0.9958, 0.8312, 0.0157], ["N", 0.998, 0.3309, 0.0163], ["Ga", 0.167, 0.6677, 0.0586], ["Ga", 0.3337, 0.0006, 0.0568], ["Ga", 0.1684, 0.1678, 0.0585], ["Ga", 0.3335, 0.5008, 0.0573], ["Ga", 0.4967, 0.8329, 0.0583], ["Ga", 0.4995, 0.3327, 0.0572], ["Ga", 0.6664, 0.6641, 0.0584], ["Ga", 0.8338, 0.0018, 0.0591], ["Ga", 0.6659, 0.167, 0.0576], ["Ga", 0.8307, 0.4996, 0.0577], ["Ga", 0.9996, 0.8317, 0.0586], ["Ga", 0.0002, 0.3326, 0.0591], ["N", 0.0, 0.5, 0.0723], ["N", 0.1667, 0.8333, 0.0723], ["N", 0.0, 0.0, 0.0723], ["N", 0.1667, 0.3333, 0.0723], ["N", 0.3333, 0.6667, 0.0723], ["N", 0.3333, 0.1667, 0.0723], ["N", 0.5, 0.5, 0.0723], ["N", 0.6667, 0.8333, 0.0723], ["N", 0.5, 0.0, 0.0723], ["N", 0.6667, 0.3333, 0.0723], ["N", 0.8333, 0.6667, 0.0723], ["N", 0.8333, 0.1667, 0.0723], ["Ga", 0.0, 0.5, 0.1159], ["Ga", 0.1667, 0.8333, 0.1159], ["Ga", 0.0, 0.0, 0.1159], ["Ga", 0.1667, 0.3333, 0.1159], ["Ga", 0.3333, 0.6667, 0.1159], ["Ga", 0.3333, 0.1667, 0.1159], ["Ga", 0.5, 0.5, 0.1159], ["Ga", 0.6667, 0.8333, 0.1159], ["Ga", 0.5, 0.0, 0.1159], ["Ga", 0.6667, 0.3333, 0.1159], ["Ga", 0.8333, 0.6667, 0.1159], ["Ga", 0.8333, 0.1667, 0.1159], ["N", 0.1667, 0.6667, 0.1302], ["N", 0.3333, 1.0, 0.1302], ["N", 0.1667, 0.1667, 0.1302], ["N", 0.3333, 0.5, 0.1302], ["N", 0.5, 0.8333, 0.1302], ["N", 0.5, 0.3333, 0.1302], ["N", 0.6667, 0.6667, 0.1302], ["N", 0.8333, 1.0, 0.1302], ["N", 0.6667, 0.1667, 0.1302], ["N", 0.8333, 0.5, 0.1302], ["N", 0.0, 0.8333, 0.1302], ["N", 1.0, 0.3333, 0.1302], ["Ga", 0.1667, 0.6667, 0.1739], ["Ga", 0.3333, 1.0, 0.1739], ["Ga", 0.1667, 0.1667, 0.1739], ["Ga", 0.3333, 0.5, 0.1739], ["Ga", 0.5, 0.8333, 0.1739], ["Ga", 0.5, 0.3333, 0.1739], ["Ga", 0.6667, 0.6667, 0.1739], ["Ga", 0.8333, 1.0, 0.1739], ["Ga", 0.6667, 0.1667, 0.1739], ["Ga", 0.8333, 0.5, 0.1739], ["Ga", 0.0, 0.8333, 0.1739], ["Ga", 1.0, 0.3333, 0.1739], ["N", 0.0, 0.5, 0.1882], ["N", 0.1667, 0.8333, 0.1882], ["N", 0.0, 0.0, 0.1882], ["N", 0.1667, 0.3333, 0.1882], ["N", 0.3333, 0.6667, 0.1882], ["N", 0.3333, 0.1667, 0.1882], ["N", 0.5, 0.5, 0.1882], ["N", 0.6667, 0.8333, 0.1882], ["N", 0.5, 0.0, 0.1882], ["N", 0.6667, 0.3333, 0.1882], ["N", 0.8333, 0.6667, 0.1882], ["N", 0.8333, 0.1667, 0.1882], ["Ga", 0.0, 0.5, 0.2319], ["Ga", 0.1667, 0.8333, 0.2319], ["Ga", 0.0, 0.0, 0.2319], ["Ga", 0.1667, 0.3333, 0.2319], ["Ga", 0.3333, 0.6667, 0.2319], ["Ga", 0.3333, 0.1667, 0.2319], ["Ga", 0.5, 0.5, 0.2319], ["Ga", 0.6667, 0.8333, 0.2319], ["Ga", 0.5, 0.0, 0.2319], ["Ga", 0.6667, 0.3333, 0.2319], ["Ga", 0.8333, 0.6667, 0.2319], ["Ga", 0.8333, 0.1667, 0.2319], ["N", 0.1667, 0.6667, 0.2462], ["N", 0.3333, 1.0, 0.2462], ["N", 0.1667, 0.1667, 0.2462], ["N", 0.3333, 0.5, 0.2462], ["N", 0.5, 0.8333, 0.2462], ["N", 0.5, 0.3333, 0.2462], ["N", 0.6667, 0.6667, 0.2462], ["N", 0.8333, 1.0, 0.2462], ["N", 0.6667, 0.1667, 0.2462], ["N", 0.8333, 0.5, 0.2462], ["N", 0.0, 0.8333, 0.2462], ["N", 1.0, 0.3333, 0.2462], ["H", 0.3333, 1.0, 0.269], ["H", 0.1667, 0.1667, 0.269], ["H", 0.3333, 0.5, 0.269], ["H", 0.5, 0.8333, 0.269], ["H", 0.6667, 0.6667, 0.269], ["H", 0.6667, 0.1667, 0.269], ["H", 0.8333, 0.5, 0.269], ["H", 0.0, 0.8333, 0.269], ["H", 1.0, 0.3333, 0.269], ["Si", 0.005, 0.346, 0.9483], ["Si", 0.9234, 0.6322, 0.8102], ["O", 0.6234, 0.5912, 0.7214], ["O", 0.6064, 0.8274, 0.7365], ["Lu", 0.7123, 0.9478, 0.8763], ["O", 0.8212, 0.6716, 0.6675], ["O", 0.322, 0.3739, 0.7427], ["O", 0.8343, 0.9002, 0.8424], ["Lu", 0.1722, 0.687, 0.8597], ["Lu", 0.9834, 0.6615, 0.6929], ["Lu", 0.0058, 0.3131, 0.8698], ["O", 0.2572, 0.7613, 0.9015], ["Si", 0.7344, 0.9608, 0.7536], ["Lu", 0.2434, 0.9576, 0.8088], ["Lu", 0.1673, 0.9952, 0.692], ["O", 0.5977, 0.2522, 0.8993], ["O", 0.1005, 0.2178, 0.7764], ["O", 0.8504, 0.1306, 0.8974], ["Si", 0.2653, 0.8452, 0.742], ["O", 0.3466, 0.8577, 0.8375], ["O", 0.3892, 0.5957, 0.7125], ["O", 0.5402, 0.989, 0.9581], ["O", 0.5227, 0.3031, 0.7245], ["O", 0.2971, 0.2503, 0.8968], ["Lu", 0.48, 0.816, 0.6935], ["O", 0.8595, 0.2064, 0.9589], ["O", 0.6618, 0.0541, 0.8395], ["O", 0.8066, 0.6094, 0.8369], ["O", 0.0035, 0.5001, 0.6687], ["O", 0.5546, 0.9873, 0.8967], ["O", 0.3115, 0.1753, 0.957], ["O", 0.3485, 0.343, 0.8382], ["Lu", 0.4327, 0.4147, 0.7027], ["O", 0.6763, 0.3253, 0.6669], ["O", 0.5988, 0.5054, 0.8979], ["O", 0.3212, 0.6752, 0.6643], ["O", 0.1957, 0.3493, 0.6725], ["O", 0.5211, 0.7305, 0.8015], ["O", 0.9994, 0.4762, 0.9644], ["Lu", 0.5267, 0.1301, 0.7553], ["O", 0.3223, 0.1717, 0.776], ["Si", 0.2273, 0.2207, 0.7575], ["Lu", 0.702, 0.4899, 0.7503], ["Lu", 0.9485, 0.8138, 0.8705], ["O", 0.8693, 0.1888, 0.669], ["O", 0.7688, 0.7753, 0.893], ["O", 0.6418, 0.3016, 0.9577], ["Lu", 0.99, 0.9047, 0.7601], ["O", 0.2933, 0.0888, 0.852], ["O", 0.8048, 0.9095, 0.7804], ["Si", 0.9918, 0.8502, 0.9469], ["Lu", 0.5151, 0.9164, 0.8055], ["O", 0.6528, 0.1447, 0.718], ["O", 0.857, 0.008, 0.7282], ["Lu", 0.4554, 0.6096, 0.7582], ["O", 0.6081, 0.3035, 0.8419], ["O", 0.0628, 0.7532, 0.8281], ["O", 0.1954, 0.7075, 0.7209], ["Lu", 0.9645, 0.0811, 0.8155], ["Si", 0.259, 0.2129, 0.8614], ["Lu", 0.4983, 0.3413, 0.9313], ["Lu", 0.0585, 0.3944, 0.7761], ["O", 0.863, 0.6878, 0.7826], ["O", 0.9547, 0.2681, 0.8153], ["O", 0.3406, 0.1847, 0.6696], ["O", 0.2858, 0.6787, 0.9589], ["O", 0.5588, 0.5173, 0.7871], ["O", 0.0219, 0.3509, 0.7254], ["Lu", 0.4986, 0.0914, 0.8623], ["O", 0.2653, 0.5272, 0.7857], ["O", 0.9732, 0.8256, 0.7162], ["O", 0.0006, 0.988, 0.9631], ["O", 0.4922, 0.9805, 0.6655], ["O", 0.8627, 0.3695, 0.8585], ["O", 0.3368, 0.9874, 0.7203], ["Lu", 0.0078, 0.1722, 0.6987], ["O", 0.1177, 0.8194, 0.9585], ["O", 0.5263, 0.7176, 0.905], ["O", 0.1566, 0.8536, 0.7649], ["O", 0.037, 0.4081, 0.9149], ["Lu", 0.1857, 0.5222, 0.6958], ["O", 0.1268, 0.3107, 0.959], ["Lu", 0.3634, 0.542, 0.8286], ["O", 0.8517, 0.7097, 0.9572], ["Lu", 0.7686, 0.786, 0.699], ["O", 0.0706, 0.9818, 0.8033], ["O", 0.4991, 0.4919, 0.9587], ["O", 0.1943, 0.512, 0.8549], ["Lu", 0.4338, 0.8134, 0.9269], ["O", 0.5655, 0.6428, 0.8532], ["Lu", 0.0935, 0.6408, 0.93], ["Lu", 0.8284, 0.3232, 0.6987], ["O", 0.6426, 0.8177, 0.668], ["O", 0.0049, 0.0133, 0.6691], ["Lu", 0.5081, 0.1545, 0.6882], ["O", 0.0933, 0.1654, 0.8576], ["O", 0.146, 0.1099, 0.73], ["O", 0.9724, 0.643, 0.8899], ["O", 0.9387, 0.5014, 0.7992], ["Lu", 0.7632, 0.2722, 0.817], ["Lu", 0.4873, 0.3119, 0.8068], ["Lu", 0.7424, 0.4492, 0.8749], ["O", 0.6597, 0.32, 0.7795], ["Lu", 0.1453, 0.1486, 0.9313], ["O", 0.0403, 0.9211, 0.9136], ["Lu", 0.6798, 0.1558, 0.9279], ["Lu", 0.705, 0.72, 0.8129], ["O", 0.8605, 0.5008, 0.7236], ["Si", 0.6077, 0.6499, 0.8888], ["O", 0.1454, 0.8304, 0.6659], ["O", 0.399, 0.8751, 0.7623], ["O", 0.4709, 0.0898, 0.8046], ["O", 0.6891, 0.0591, 0.7724]]}, "structure_after_r2scan": {"lattice_angstrom": [[9.567, 5.524, 0.0], [-9.567, 5.524, 0.0], [0.0, 0.0, 44.799]], "sites_fractional": [["Ga", 0.007, 0.5004, 0.627], ["Ga", 0.1699, 0.8337, 0.6253], ["Ga", 0.0029, 0.0004, 0.6277], ["Ga", 0.172, 0.3336, 0.6297], ["Ga", 0.3356, 0.6708, 0.6244], ["Ga", 0.3374, 0.1697, 0.6276], ["Ga", 0.5038, 0.5027, 0.6176], ["Ga", 0.6673, 0.8344, 0.627], ["Ga", 0.5037, 0.9969, 0.625], ["Ga", 0.6782, 0.3356, 0.6266], ["Ga", 0.8379, 0.6683, 0.6267], ["Ga", 0.8409, 0.1684, 0.6289], ["N", 0.1678, 0.6672, 0.6108], ["N", 0.3378, 0.0041, 0.6121], ["N", 0.1712, 0.1689, 0.6131], ["N", 0.3344, 0.4992, 0.6118], ["N", 0.5042, 0.8326, 0.6103], ["N", 0.5066, 0.3348, 0.6126], ["N", 0.6716, 0.6696, 0.6116], ["N", 0.8359, 0.9999, 0.6131], ["N", 0.6735, 0.1666, 0.6122], ["N", 0.8403, 0.5028, 0.6122], ["N", 0.0021, 0.8356, 0.6117], ["N", 0.0077, 0.3344, 0.6128], ["Ga", 0.1657, 0.6665, 0.5681], ["Ga", 0.3337, 0.0003, 0.5687], ["Ga", 0.1668, 0.1671, 0.5694], ["Ga", 0.3305, 0.4991, 0.5678], ["Ga", 0.5009, 0.8336, 0.5678], ["Ga", 0.5007, 0.3309, 0.5679], ["Ga", 0.6698, 0.6698, 0.5676], ["Ga", 0.8341, 0.0009, 0.5694], ["Ga", 0.6684, 0.1663, 0.5689], ["Ga", 0.8349, 0.5007, 0.5688], ["Ga", 0.0004, 0.8343, 0.5687], ["Ga", 0.0009, 0.3333, 0.5694], ["N", 0.0, 0.5, 0.554], ["N", 0.1667, 0.8333, 0.554], ["N", 0.0, 0.0, 0.554], ["N", 0.1667, 0.3333, 0.554], ["N", 0.3333, 0.6667, 0.554], ["N", 0.3333, 0.1667, 0.554], ["N", 0.5, 0.5, 0.554], ["N", 0.6667, 0.8333, 0.554], ["N", 0.5, 0.0, 0.554], ["N", 0.6667, 0.3333, 0.554], ["N", 0.8333, 0.6667, 0.554], ["N", 0.8333, 0.1667, 0.554], ["Ga", 0.0, 0.5, 0.5103], ["Ga", 0.1667, 0.8333, 0.5103], ["Ga", 0.0, 0.0, 0.5103], ["Ga", 0.1667, 0.3333, 0.5103], ["Ga", 0.3333, 0.6667, 0.5103], ["Ga", 0.3333, 0.1667, 0.5103], ["Ga", 0.5, 0.5, 0.5103], ["Ga", 0.6667, 0.8333, 0.5103], ["Ga", 0.5, 0.0, 0.5103], ["Ga", 0.6667, 0.3333, 0.5103], ["Ga", 0.8333, 0.6667, 0.5103], ["Ga", 0.8333, 0.1667, 0.5103], ["N", 0.1667, 0.6667, 0.4961], ["N", 0.3333, 1.0, 0.4961], ["N", 0.1667, 0.1667, 0.4961], ["N", 0.3333, 0.5, 0.4961], ["N", 0.5, 0.8333, 0.4961], ["N", 0.5, 0.3333, 0.4961], ["N", 0.6667, 0.6667, 0.4961], ["N", 0.8333, 1.0, 0.4961], ["N", 0.6667, 0.1667, 0.4961], ["N", 0.8333, 0.5, 0.4961], ["N", 0.0, 0.8333, 0.4961], ["N", 1.0, 0.3333, 0.4961], ["Ga", 0.1667, 0.6667, 0.4524], ["Ga", 0.3333, 1.0, 0.4524], ["Ga", 0.1667, 0.1667, 0.4524], ["Ga", 0.3333, 0.5, 0.4524], ["Ga", 0.5, 0.8333, 0.4524], ["Ga", 0.5, 0.3333, 0.4524], ["Ga", 0.6667, 0.6667, 0.4524], ["Ga", 0.8333, 1.0, 0.4524], ["Ga", 0.6667, 0.1667, 0.4524], ["Ga", 0.8333, 0.5, 0.4524], ["Ga", 0.0, 0.8333, 0.4524], ["Ga", 1.0, 0.3333, 0.4524], ["N", 0.0, 0.5, 0.4381], ["N", 0.1667, 0.8333, 0.4381], ["N", 0.0, 0.0, 0.4381], ["N", 0.1667, 0.3333, 0.4381], ["N", 0.3333, 0.6667, 0.4381], ["N", 0.3333, 0.1667, 0.4381], ["N", 0.5, 0.5, 0.4381], ["N", 0.6667, 0.8333, 0.4381], ["N", 0.5, 0.0, 0.4381], ["N", 0.6667, 0.3333, 0.4381], ["N", 0.8333, 0.6667, 0.4381], ["N", 0.8333, 0.1667, 0.4381], ["Ga", 0.0, 0.5, 0.3944], ["Ga", 0.1667, 0.8333, 0.3944], ["Ga", 0.0, 0.0, 0.3944], ["Ga", 0.1667, 0.3333, 0.3944], ["Ga", 0.3333, 0.6667, 0.3944], ["Ga", 0.3333, 0.1667, 0.3944], ["Ga", 0.5, 0.5, 0.3944], ["Ga", 0.6667, 0.8333, 0.3944], ["Ga", 0.5, 0.0, 0.3944], ["Ga", 0.6667, 0.3333, 0.3944], ["Ga", 0.8333, 0.6667, 0.3944], ["Ga", 0.8333, 0.1667, 0.3944], ["N", 0.1667, 0.6667, 0.3801], ["N", 0.3333, 1.0, 0.3801], ["N", 0.1667, 0.1667, 0.3801], ["N", 0.3333, 0.5, 0.3801], ["N", 0.5, 0.8333, 0.3801], ["N", 0.5, 0.3333, 0.3801], ["N", 0.6667, 0.6667, 0.3801], ["N", 0.8333, 1.0, 0.3801], ["N", 0.6667, 0.1667, 0.3801], ["N", 0.8333, 0.5, 0.3801], ["N", 0.0, 0.8333, 0.3801], ["N", 1.0, 0.3333, 0.3801], ["H", 0.3333, 1.0, 0.3573], ["H", 0.1667, 0.1667, 0.3573], ["H", 0.3333, 0.5, 0.3573], ["H", 0.5, 0.8333, 0.3573], ["H", 0.6667, 0.6667, 0.3573], ["H", 0.6667, 0.1667, 0.3573], ["H", 0.8333, 0.5, 0.3573], ["H", 0.0, 0.8333, 0.3573], ["H", 1.0, 0.3333, 0.3573], ["Ga", 0.9952, 0.4987, 0.0042], ["Ga", 0.162, 0.8314, 0.0005], ["Ga", 0.9989, 0.9998, 0.0031], ["Ga", 0.1643, 0.3306, 0.0005], ["Ga", 0.3226, 0.6622, 0.9977], ["Ga", 0.329, 0.1681, 0.9961], ["Ga", 0.4945, 0.4964, 0.9976], ["Ga", 0.6612, 0.8307, 0.0069], ["Ga", 0.4989, 0.9972, 0.9987], ["Ga", 0.6571, 0.3307, 0.9988], ["Ga", 0.8308, 0.6682, 0.9981], ["Ga", 0.832, 0.1719, 0.0003], ["N", 0.1622, 0.6673, 0.0154], ["N", 0.3317, 0.0002, 0.012], ["N", 0.1648, 0.1664, 0.0148], ["N", 0.3286, 0.4998, 0.0133], ["N", 0.4927, 0.8276, 0.0144], ["N", 0.4927, 0.33, 0.0143], ["N", 0.6647, 0.6653, 0.0139], ["N", 0.8293, 0.0019, 0.0136], ["N", 0.6644, 0.1657, 0.0141], ["N", 0.8258, 0.4998, 0.0134], ["N", 0.996, 0.8314, 0.0156], ["N", 0.9981, 0.3311, 0.0159], ["Ga", 0.1671, 0.6676, 0.0583], ["Ga", 0.3333, 0.0012, 0.0566], ["Ga", 0.1685, 0.1678, 0.0579], ["Ga", 0.3331, 0.5004, 0.0569], ["Ga", 0.4968, 0.8325, 0.0583], ["Ga", 0.4984, 0.3323, 0.0571], ["Ga", 0.6664, 0.6641, 0.058], ["Ga", 0.834, 0.0019, 0.0586], ["Ga", 0.6662, 0.167, 0.0575], ["Ga", 0.831, 0.4998, 0.0575], ["Ga", 0.9995, 0.832, 0.0583], ["Ga", 0.0004, 0.3327, 0.0587], ["N", 0.0, 0.5, 0.0723], ["N", 0.1667, 0.8333, 0.0723], ["N", 0.0, 0.0, 0.0723], ["N", 0.1667, 0.3333, 0.0723], ["N", 0.3333, 0.6667, 0.0723], ["N", 0.3333, 0.1667, 0.0723], ["N", 0.5, 0.5, 0.0723], ["N", 0.6667, 0.8333, 0.0723], ["N", 0.5, 0.0, 0.0723], ["N", 0.6667, 0.3333, 0.0723], ["N", 0.8333, 0.6667, 0.0723], ["N", 0.8333, 0.1667, 0.0723], ["Ga", 0.0, 0.5, 0.1159], ["Ga", 0.1667, 0.8333, 0.1159], ["Ga", 0.0, 0.0, 0.1159], ["Ga", 0.1667, 0.3333, 0.1159], ["Ga", 0.3333, 0.6667, 0.1159], ["Ga", 0.3333, 0.1667, 0.1159], ["Ga", 0.5, 0.5, 0.1159], ["Ga", 0.6667, 0.8333, 0.1159], ["Ga", 0.5, 0.0, 0.1159], ["Ga", 0.6667, 0.3333, 0.1159], ["Ga", 0.8333, 0.6667, 0.1159], ["Ga", 0.8333, 0.1667, 0.1159], ["N", 0.1667, 0.6667, 0.1302], ["N", 0.3333, 1.0, 0.1302], ["N", 0.1667, 0.1667, 0.1302], ["N", 0.3333, 0.5, 0.1302], ["N", 0.5, 0.8333, 0.1302], ["N", 0.5, 0.3333, 0.1302], ["N", 0.6667, 0.6667, 0.1302], ["N", 0.8333, 1.0, 0.1302], ["N", 0.6667, 0.1667, 0.1302], ["N", 0.8333, 0.5, 0.1302], ["N", 0.0, 0.8333, 0.1302], ["N", 1.0, 0.3333, 0.1302], ["Ga", 0.1667, 0.6667, 0.1739], ["Ga", 0.3333, 1.0, 0.1739], ["Ga", 0.1667, 0.1667, 0.1739], ["Ga", 0.3333, 0.5, 0.1739], ["Ga", 0.5, 0.8333, 0.1739], ["Ga", 0.5, 0.3333, 0.1739], ["Ga", 0.6667, 0.6667, 0.1739], ["Ga", 0.8333, 1.0, 0.1739], ["Ga", 0.6667, 0.1667, 0.1739], ["Ga", 0.8333, 0.5, 0.1739], ["Ga", 0.0, 0.8333, 0.1739], ["Ga", 1.0, 0.3333, 0.1739], ["N", 0.0, 0.5, 0.1882], ["N", 0.1667, 0.8333, 0.1882], ["N", 0.0, 0.0, 0.1882], ["N", 0.1667, 0.3333, 0.1882], ["N", 0.3333, 0.6667, 0.1882], ["N", 0.3333, 0.1667, 0.1882], ["N", 0.5, 0.5, 0.1882], ["N", 0.6667, 0.8333, 0.1882], ["N", 0.5, 0.0, 0.1882], ["N", 0.6667, 0.3333, 0.1882], ["N", 0.8333, 0.6667, 0.1882], ["N", 0.8333, 0.1667, 0.1882], ["Ga", 0.0, 0.5, 0.2319], ["Ga", 0.1667, 0.8333, 0.2319], ["Ga", 0.0, 0.0, 0.2319], ["Ga", 0.1667, 0.3333, 0.2319], ["Ga", 0.3333, 0.6667, 0.2319], ["Ga", 0.3333, 0.1667, 0.2319], ["Ga", 0.5, 0.5, 0.2319], ["Ga", 0.6667, 0.8333, 0.2319], ["Ga", 0.5, 0.0, 0.2319], ["Ga", 0.6667, 0.3333, 0.2319], ["Ga", 0.8333, 0.6667, 0.2319], ["Ga", 0.8333, 0.1667, 0.2319], ["N", 0.1667, 0.6667, 0.2462], ["N", 0.3333, 1.0, 0.2462], ["N", 0.1667, 0.1667, 0.2462], ["N", 0.3333, 0.5, 0.2462], ["N", 0.5, 0.8333, 0.2462], ["N", 0.5, 0.3333, 0.2462], ["N", 0.6667, 0.6667, 0.2462], ["N", 0.8333, 1.0, 0.2462], ["N", 0.6667, 0.1667, 0.2462], ["N", 0.8333, 0.5, 0.2462], ["N", 0.0, 0.8333, 0.2462], ["N", 1.0, 0.3333, 0.2462], ["H", 0.3333, 1.0, 0.269], ["H", 0.1667, 0.1667, 0.269], ["H", 0.3333, 0.5, 0.269], ["H", 0.5, 0.8333, 0.269], ["H", 0.6667, 0.6667, 0.269], ["H", 0.6667, 0.1667, 0.269], ["H", 0.8333, 0.5, 0.269], ["H", 0.0, 0.8333, 0.269], ["H", 1.0, 0.3333, 0.269], ["Si", 0.0083, 0.3478, 0.9472], ["Si", 0.9421, 0.6324, 0.8122], ["O", 0.6451, 0.5935, 0.722], ["O", 0.618, 0.8255, 0.7362], ["Lu", 0.7673, 0.9729, 0.8779], ["O", 0.831, 0.669, 0.6673], ["O", 0.3436, 0.3711, 0.7423], ["O", 0.8612, 0.9013, 0.8422], ["Lu", 0.1953, 0.6955, 0.8596], ["Lu", 0.9957, 0.661, 0.6921], ["Lu", 0.0432, 0.3228, 0.8688], ["O", 0.2773, 0.7724, 0.9016], ["Si", 0.7494, 0.9566, 0.7533], ["Lu", 0.2663, 0.9617, 0.8082], ["Lu", 0.1803, 0.9954, 0.6922], ["O", 0.5931, 0.2429, 0.9004], ["O", 0.1259, 0.2266, 0.7766], ["O", 0.9483, 0.1308, 0.8993], ["Si", 0.2867, 0.8479, 0.7423], ["O", 0.3696, 0.8619, 0.8381], ["O", 0.4076, 0.59, 0.711], ["O", 0.5324, 0.9806, 0.9595], ["O", 0.5474, 0.3055, 0.7251], ["O", 0.3004, 0.2507, 0.896], ["Lu", 0.4878, 0.8127, 0.6937], ["O", 0.8573, 0.2102, 0.9576], ["O", 0.6884, 0.052, 0.8405], ["O", 0.8224, 0.6051, 0.8385], ["O", 0.0155, 0.4987, 0.6685], ["O", 0.6, 0.9925, 0.8993], ["O", 0.305, 0.1771, 0.9559], ["O", 0.3798, 0.3522, 0.8388], ["Lu", 0.4589, 0.416, 0.7031], ["O", 0.6878, 0.3248, 0.667], ["O", 0.6199, 0.5066, 0.8973], ["O", 0.331, 0.6724, 0.664], ["O", 0.199, 0.3444, 0.6712], ["O", 0.5396, 0.7298, 0.8006], ["O", 0.0033, 0.4782, 0.9638], ["Lu", 0.5497, 0.1342, 0.756], ["O", 0.347, 0.1735, 0.7761], ["Si", 0.2474, 0.2191, 0.7577], ["Lu", 0.7236, 0.4919, 0.7513], ["Lu", 0.9541, 0.8031, 0.8713], ["O", 0.8784, 0.1863, 0.669], ["O", 0.7722, 0.7819, 0.8939], ["O", 0.6302, 0.3008, 0.959], ["Lu", 0.0043, 0.8922, 0.7602], ["O", 0.3194, 0.0953, 0.8514], ["O", 0.8199, 0.9018, 0.7794], ["Si", 0.9964, 0.8468, 0.9471], ["Lu", 0.5391, 0.9178, 0.8062], ["O", 0.668, 0.1421, 0.7176], ["O", 0.8687, 0.0034, 0.7273], ["Lu", 0.4742, 0.6063, 0.7578], ["O", 0.6313, 0.3019, 0.843], ["O", 0.0796, 0.7608, 0.8295], ["O", 0.2278, 0.7125, 0.7205], ["Lu", 0.9862, 0.0822, 0.8137], ["Si", 0.2815, 0.2171, 0.86], ["Lu", 0.4896, 0.3409, 0.93], ["Lu", 0.0782, 0.3967, 0.7762], ["O", 0.8812, 0.6832, 0.7839], ["O", 0.9799, 0.2732, 0.816], ["O", 0.3535, 0.1847, 0.6696], ["O", 0.2958, 0.678, 0.9584], ["O", 0.5792, 0.5174, 0.787], ["O", 0.0356, 0.3485, 0.725], ["Lu", 0.5206, 0.0888, 0.8629], ["O", 0.285, 0.5286, 0.7849], ["O", 0.9882, 0.8253, 0.7153], ["O", 0.0005, 0.9844, 0.9622], ["O", 0.5013, 0.9779, 0.6653], ["O", 0.8677, 0.3379, 0.8633], ["O", 0.3507, 0.9894, 0.7204], ["Lu", 0.0198, 0.1707, 0.6987], ["O", 0.121, 0.8158, 0.9593], ["O", 0.5076, 0.6764, 0.9062], ["O", 0.1715, 0.8441, 0.765], ["O", 0.0483, 0.4142, 0.9144], ["Lu", 0.201, 0.5183, 0.6961], ["O", 0.1231, 0.306, 0.9591], ["Lu", 0.3841, 0.5441, 0.8279], ["O", 0.8549, 0.7069, 0.9572], ["Lu", 0.7823, 0.7887, 0.699], ["O", 0.0964, 0.9884, 0.8005], ["O", 0.5028, 0.4947, 0.9585], ["O", 0.2181, 0.5214, 0.8545], ["Lu", 0.4504, 0.8066, 0.926], ["O", 0.5832, 0.6467, 0.8528], ["Lu", 0.1093, 0.6446, 0.9296], ["Lu", 0.842, 0.3232, 0.6992], ["O", 0.6519, 0.8143, 0.6678], ["O", 0.0148, 0.0106, 0.6689], ["Lu", 0.5209, 0.1517, 0.6888], ["O", 0.1216, 0.1741, 0.8522], ["O", 0.1601, 0.1067, 0.7308], ["O", 0.9862, 0.6363, 0.8898], ["O", 0.9639, 0.504, 0.8032], ["Lu", 0.7838, 0.2668, 0.8182], ["Lu", 0.5119, 0.3135, 0.8078], ["Lu", 0.761, 0.4414, 0.8768], ["O", 0.6873, 0.3239, 0.7801], ["Lu", 0.124, 0.14, 0.9264], ["O", 0.0458, 0.9102, 0.9135], ["Lu", 0.6637, 0.1554, 0.9332], ["Lu", 0.7221, 0.7191, 0.8131], ["O", 0.8821, 0.5042, 0.7241], ["Si", 0.6151, 0.6463, 0.8888], ["O", 0.1579, 0.8306, 0.6656], ["O", 0.4205, 0.8859, 0.7634], ["O", 0.4985, 0.0943, 0.8059], ["O", 0.7109, 0.0586, 0.7725]]}, "definitions": "The barrier for holes is the channel's valence edge less the insulator's, and that for electrons is the insulator's conduction edge less the channel's. By our own rule, the glass's valence edge passes over one filled level for every 20 anions, which in oxides usually puts it 0.2 to 0.7 eV under the highest, and with nitrogen can put it further. Its conduction edge passes over up to as many empty levels that are spread over fewer than ten atoms.", "run_times": ["r²SCAN and HSE06 on the channel's crystal (4 atoms): 11 s on 16 vCPUs (Intel Xeon).", "melt, quench and vibrations of the glass with PET-MAD, 6 runs (104 atoms): 1,004 to 2,505 s each on 4 vCPUs (AMD EPYC, Intel Xeon).", "r²SCAN relaxation of the glass in the DFT code, 6 runs (104 atoms): 158 to 762 s each on 16 vCPUs (AMD EPYC, Intel Xeon).", "levels of the glass in the DFT code, once with HSE06 and twice with dielectric-dependent PBE0, 6 runs (104 atoms): 435 to 1,070 s each on 16 vCPUs (AMD EPYC, Intel Xeon).", "melt and quench of the insulator on the channel with PET-MAD, 10 runs (281 atoms): 891 to 1,695 s each on 16 vCPUs (AMD EPYC, Intel Xeon).", "r²SCAN relaxation of the stack in the DFT code, 10 runs (371 atoms): 471 to 1,704 s each on 16 vCPUs (Intel Xeon)."]}